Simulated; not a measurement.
{"formula": "RuGe", "space_group": "P2_13", "property": "cell", "units": {"volume": "Å³ per atom", "a": "Å"}, "notes": ["A calculated cell leaves out zero-point and thermal expansion, unless its method names them.", "The starting structure is a calculated one from the Materials Project, with 8 atoms in the primitive cell.", "A method without structure_from relaxed the crystal itself. Its time sums all of its runs on this crystal, with any search of magnetic orders. A method with structure_from starts from that ground state, whose runs its time leaves out, and so does one with relaxed_again_from, which then relaxes the crystal by its own method. Runs on elements and free atoms, which many crystals share, are mostly left out too. Machines differ, so like runs' times can differ severalfold. K-points are counted before symmetry."], "calculated": {"learned potentials": [{"method": "MACE-MPA-0 (a learned potential that was trained on PBE), at its own relaxed structure and not DFT's", "program": "UPET 0.3.1; MACE 0.3.16; ASE 3.30", "calculation": "a look by learned potentials", "values": {"volume": 14.63}, "vCPU_hours": 0.25, "longest_run": "The learned potentials MACE-MPA-0, PET-MAD, PET-OMat and PET-OMATPES, relaxation in each (40 atoms): 77 s on 4 vCPUs (Intel Xeon)", "time_is_shared_with": ["PET-MAD", "PET-OMATPES", "PET-OMat"]}, {"method": "PET-MAD (a learned potential that was trained on r²SCAN), at its own relaxed structure and not DFT's", "program": "UPET 0.3.1; MACE 0.3.16; ASE 3.30", "calculation": "a look by learned potentials", "values": {"volume": 14.44}, "vCPU_hours": 0.25, "longest_run": "The learned potentials MACE-MPA-0, PET-MAD, PET-OMat and PET-OMATPES, relaxation in each (40 atoms): 77 s on 4 vCPUs (Intel Xeon)", "time_is_shared_with": ["PET-OMATPES", "PET-OMat", "MACE-MPA-0"]}, {"method": "PET-OMat (a learned potential that was trained on PBE), at its own relaxed structure and not DFT's", "program": "UPET 0.3.1; MACE 0.3.16; ASE 3.30", "calculation": "a look by learned potentials", "values": {"volume": 14.62}, "vCPU_hours": 0.25, "longest_run": "The learned potentials MACE-MPA-0, PET-MAD, PET-OMat and PET-OMATPES, relaxation in each (40 atoms): 77 s on 4 vCPUs (Intel Xeon)", "time_is_shared_with": ["PET-MAD", "PET-OMATPES", "MACE-MPA-0"]}, {"method": "PET-OMATPES (a learned potential that was trained on r²SCAN), at its own relaxed structure and not DFT's", "program": "UPET 0.3.1; MACE 0.3.16; ASE 3.30", "calculation": "a look by learned potentials", "values": {"volume": 14.32}, "vCPU_hours": 0.25, "longest_run": "The learned potentials MACE-MPA-0, PET-MAD, PET-OMat and PET-OMATPES, relaxation in each (40 atoms): 77 s on 4 vCPUs (Intel Xeon)", "time_is_shared_with": ["PET-MAD", "PET-OMat", "MACE-MPA-0"]}], "the local density approximation": [{"method": "LDA", "program": "our DFT code", "values": {"volume": 13.81, "a": 4.798}, "vCPU_hours": 0.052, "longest_run": "Our DFT code, LDA relaxation (8 atoms, 250 k-points, 5 steps): 7 s on 4 vCPUs (AMD EPYC)"}], "GGAs": [{"method": "AM05", "program": "VASP 6.6.1", "values": {"volume": 13.98, "a": 4.818}}, {"method": "BLYP", "program": "our DFT code", "values": {"volume": 15.72, "a": 5.01}, "vCPU_hours": 0.067, "longest_run": "Our DFT code, BLYP single point with band energies (8 atoms, 432 k-points, bands at 141 k-points): 13 s on 4 vCPUs (AMD EPYC)"}, {"method": "PBE", "program": "VASP 6.6.1", "values": {"volume": 14.65, "a": 4.893}}, {"method": "PBE", "program": "our DFT code", "values": {"volume": 14.63, "a": 4.892}, "vCPU_hours": 0.054, "longest_run": "Our DFT code, PBE single point (8 atoms, 5×5×5 k-mesh, spin-polarised, light settings): 9 s on 4 vCPUs (Intel Xeon)"}, {"method": "PBEsol", "program": "our DFT code", "values": {"volume": 14.08, "a": 4.83}, "vCPU_hours": 0.052, "longest_run": "Our DFT code, PBEsol relaxation (8 atoms, 250 k-points, 5 steps): 7 s on 4 vCPUs (AMD EPYC)"}, {"method": "PBEsol", "program": "VASP 6.6.1", "values": {"volume": 14.1, "a": 4.832}}, {"method": "revPBE", "program": "our DFT code", "values": {"volume": 14.82, "a": 4.912}, "vCPU_hours": 0.049, "longest_run": "Our DFT code, revPBE single point with band energies (8 atoms, 250 k-points, bands at 71 k-points): 8 s on 4 vCPUs (AMD EPYC)"}, {"method": "RPBE", "program": "our DFT code", "values": {"volume": 14.89, "a": 4.921}, "vCPU_hours": 0.048, "longest_run": "Our DFT code, RPBE single point with band energies (8 atoms, 250 k-points, bands at 71 k-points): 8 s on 4 vCPUs (AMD EPYC)"}], "GGAs with dispersion forces": [{"method": "BEEF-vdW", "program": "VASP 6.6.1", "values": {"volume": 14.74, "a": 4.903}}, {"method": "optB86b-vdW", "program": "VASP 6.6.1", "values": {"volume": 14.36, "a": 4.862}}, {"method": "optB88-vdW", "program": "VASP 6.6.1", "values": {"volume": 14.73, "a": 4.902}}, {"method": "PBE+D3", "program": "our DFT code", "values": {"volume": 14.15, "a": 4.838}, "vCPU_hours": 0.063, "longest_run": "Our DFT code, PBE+D3 single point (8 atoms, 5×5×5 k-mesh, spin-polarised, light settings): 9 s on 4 vCPUs (Intel Xeon)"}, {"method": "rev-vdW-DF2", "program": "VASP 6.6.1", "values": {"volume": 14.43, "a": 4.869}}, {"method": "revPBE+D3", "program": "our DFT code", "values": {"volume": 13.91, "a": 4.81}, "vCPU_hours": 0.053, "longest_run": "Our DFT code, revPBE+D3 single point with band energies (8 atoms, 250 k-points, bands at 71 k-points): 8 s on 4 vCPUs (AMD EPYC)"}, {"method": "rVV10", "program": "VASP 6.6.1", "values": {"volume": 15.06, "a": 4.939}}, {"method": "vdW-DF-cx", "program": "VASP 6.6.1", "values": {"volume": 14.15, "a": 4.837}}, {"method": "vdW-DF2", "program": "VASP 6.6.1", "values": {"volume": 16.29, "a": 5.07}}, {"method": "vdW-DF3-opt2", "program": "VASP 6.6.1", "values": {"volume": 14.38, "a": 4.864}}], "meta-GGAs": [{"method": "LAK", "program": "VASP 6.6.1", "values": {"volume": 14.8, "a": 4.911}}, {"method": "MS2", "program": "VASP 6.6.1", "values": {"volume": 14.0, "a": 4.82}}, {"method": "OFR2", "program": "VASP 6.6.1", "values": {"volume": 14.17, "a": 4.839}}, {"method": "revTPSS", "program": "VASP 6.6.1", "values": {"volume": 14.0, "a": 4.821}}, {"method": "r²SCAN", "program": "our DFT code", "values": {"volume": 14.3, "a": 4.854}, "vCPU_hours": 0.091, "longest_run": "Our DFT code, r²SCAN relaxation (8 atoms, 250 k-points, 5 steps): 16 s on 4 vCPUs (Intel Xeon Platinum 8259CL)"}, {"method": "r²SCAN", "program": "VASP 6.6.1", "values": {"volume": 14.31, "a": 4.855}}, {"method": "r²SCAN", "program": "ABINIT 10.8.3", "values": {"volume": 14.39, "a": 4.865}}, {"method": "r²SCAN+D3", "program": "our DFT code", "values": {"volume": 14.08, "a": 4.83}, "vCPU_hours": 0.057, "longest_run": "Our DFT code, r²SCAN+D3 single point with band energies (8 atoms, 250 k-points, bands at 71 k-points): 9 s on 4 vCPUs (AMD EPYC)"}, {"method": "r²SCAN+D4", "program": "our DFT code", "values": {"volume": 14.17, "a": 4.84}, "vCPU_hours": 0.068, "longest_run": "Our DFT code, r²SCAN+D4 single point (8 atoms, 5×5×5 k-mesh, spin-polarised, light settings): 9 s on 4 vCPUs (Intel Xeon)"}, {"method": "r²SCAN+rVV10", "program": "our DFT code", "values": {"volume": 14.15, "a": 4.838}, "vCPU_hours": 0.073, "longest_run": "Our DFT code, r²SCAN+rVV10 single point with band energies (8 atoms, 250 k-points, bands at 71 k-points): 26 s on 4 vCPUs (Intel Xeon)"}, {"method": "r²SCAN-L", "program": "VASP 6.6.1", "values": {"volume": 14.57, "a": 4.885}}, {"method": "SCAN", "program": "VASP 6.6.1", "values": {"volume": 14.07, "a": 4.829}}], "hybrid functionals": [{"method": "B3LYP", "program": "our DFT code", "values": {"volume": 14.91, "a": 4.922}, "vCPU_hours": 1.3, "longest_run": "Our DFT code, B3LYP relaxation (8 atoms, 5×5×5 k-mesh, 5 steps): 1.8 min on 16 vCPUs (Intel Xeon)"}, {"method": "HSE06", "program": "our DFT code", "values": {"volume": 14.06, "a": 4.827}, "vCPU_hours": 1.8, "longest_run": "Our DFT code, HSE06 single point with band energies (8 atoms, 128 k-points, bands at 5 k-points): 96 s on 16 vCPUs (Intel Xeon)"}, {"method": "HSE06", "program": "VASP 6.6.1", "values": {"volume": 14.02, "a": 4.823}}, {"method": "HSE06+D3", "program": "our DFT code", "values": {"volume": 13.53, "a": 4.766}, "vCPU_hours": 1.3, "longest_run": "Our DFT code, HSE06+D3 relaxation (8 atoms, 5×5×5 k-mesh, 5 steps): 79 s on 16 vCPUs (Intel Xeon)"}, {"method": "HSEsol", "program": "our DFT code", "values": {"volume": 13.75, "a": 4.792}, "vCPU_hours": 1.8, "longest_run": "Our DFT code, HSEsol relaxation (8 atoms, 5×5×5 k-mesh, 5 steps): 2.0 min on 16 vCPUs (Intel Xeon)"}, {"method": "PBE0", "program": "our DFT code", "values": {"volume": 14.05, "a": 4.826}, "vCPU_hours": 1.3, "longest_run": "Our DFT code, PBE0 single point (8 atoms, 5×5×5 k-mesh, spin-polarised): 73 s on 16 vCPUs (Intel Xeon)"}, {"method": "r²SCAN0", "program": "our DFT code", "values": {"volume": 13.87, "a": 4.805}, "vCPU_hours": 1.5, "longest_run": "Our DFT code, r²SCAN0 single point (8 atoms, 5×5×5 k-mesh, spin-polarised): 1.9 min on 16 vCPUs (Intel Xeon)"}, {"method": "r²SCANh", "program": "our DFT code", "values": {"volume": 14.12, "a": 4.834}, "vCPU_hours": 1.9, "longest_run": "Our DFT code, r²SCANh single point, with its SCF unconverged (8 atoms, 5×5×5 k-mesh, spin-polarised): 72 s on 16 vCPUs (Intel Xeon)"}]}}